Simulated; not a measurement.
{"formula": "Ra2ScWO6", "space_group": "R-3m", "property": "orbital make-up of the electronic states", "method": {"name": "r²SCAN+U (U = 3 eV on W), with Löwdin's projections of the states", "program": "our DFT code", "known_error": "In our tests on eleven compounds of Cr to Ni, VASP's U, which acts on other orbitals than our DFT code's, gave the d states 1 to 9 points more of the valence edge, in one made the lowest empty state another band's, and moved the d states' centre up by up to 0.4 eV and the anion's p down by up to 0.6 in the five where those were compared, while another choice of orbitals often changes a share by 10 to 60% of itself."}, "notes": ["Our DFT code projects the states on free atoms' orbitals, made orthogonal by Löwdin's method, and our own script averages over energy, so counts and shares are approximate.", "A shell's centre is the mean energy of the middle 80% of its filled states, over all its element's atoms, and its marks are the means around their 10% and 90% points. Its count includes its share of the bonds, so a formally empty shell has one too.", "What a shell has below the lowest energy that is counted, as in the 2s bands of N, O and F, is left out, so its count can be short.", "Energies are from the valence-band top, and states are counted down to −12 eV. A shell may have gaps between its marks, so its centre is a mean and needn't be a level. Weight in a distant band can pull a mark far out, and the centre too.", "The U lowers the filled states of the shell that it acts on and raises the empty ones, so these figures depend on its size.", "The shares of the highest filled and the lowest empty state are means over any states that are degenerate with them. Those within 0.3 eV can differ, since a flatter band nearby can outweigh that state.", "The rest of the states lies in shells that aren't named, such as most elements' outer s, or in no orbital, as between the atoms. Most metals' empty p shells aren't projected on, so their neighbours' counts and shares take in part of that weight.", "The empty d shell of Ra is projected on for the shares, and not for the counts.", "The d shells of Ra and Sc are wide enough to take in part of the neighbours' states, so their weight in the filled states can be too high.", "These states are calculated without spin–orbit coupling, which would split W 5d.", "The remaining notes are on the crystal's structure and ground state.", "Nearly all the compounds of Ra from which the hull is built are copies of like elements' compounds, so a missing competing phase is likelier than usual.", "The gap in r²SCAN+U may be too narrow, but a U on Mo or W can also open a gap in a crystal that is really a metal.", "The magnetic orders were compared without spin–orbit coupling, which is strong on W, and can change which is lowest.", "r²SCAN+U can choose the wrong magnetic order, or give one to a crystal that really has none.", "A U can give moments to a compound with one d electron that really has none, as it does the metal SrVO₃, and VO₂, whose ions really pair.", "With a U, an order of the d orbitals can distort a crystal far more than it really does."], "caution": "The crystal's structure or ground state is in some doubt; see the notes after the results.", "values": {"filled_shells": {"Sc 3d": {"electrons_per_atom": 1.3, "centre_eV": -4.63, "lower_mark_eV": -7.5, "upper_mark_eV": -2.4}, "W 5d": {"electrons_per_atom": 3.3, "centre_eV": -5.24, "lower_mark_eV": -7.1, "upper_mark_eV": -0.8}, "O 2p": {"electrons_per_atom": 5.1, "centre_eV": -4.11, "lower_mark_eV": -6.3, "upper_mark_eV": -2.7}}, "shares_within_0.3_eV_of_the_valence_band_top_percent": {"W 5d": 50, "O 2p": 37, "Sc 3d": 6, "Ra 6d": 4, "the rest": 3}, "shares_within_0.3_eV_of_the_conduction_band_bottom_percent": {"W 5d": 53, "Sc 3d": 27, "O 2p": 13, "Ra 6d": 4, "the rest": 2}, "shares_of_the_highest_filled_state_percent": {"W 5d": 51, "O 2p": 41, "Ra 6d": 4, "Sc 3d": 2, "the rest": 2}, "shares_of_the_lowest_empty_state_percent": {"W 5d": 50, "Sc 3d": 33, "O 2p": 10, "Ra 6d": 5, "the rest": 2}}, "structure": {"cell": {"a": 5.902, "c": 14.219}, "sites": [["Ra", "6c", 0, 0, 0.2513], ["Sc", "3a", 0, 0, 0], ["W", "3b", 0, 0, 0.5], ["O", "18h", 0.1618, 0.8382, 0.579]], "relaxed_in": "r²SCAN+U (U = 3 eV on W)", "starting_structure": "a guess, made by putting other elements into another crystal's structure, with its cell estimated from like compounds, by learned potentials and a fit to DFT's volumes"}, "ground_state": {"method": "r²SCAN+U", "program": "our DFT code", "energy_above_hull_meV_per_atom": 0, "magnetic_order": "antiferromagnetic"}, "notes_on_the_results": {"notes": ["The remaining notes are on the crystal's structure and ground state.", "The crystal's relaxation began in space group Fm-3m with 10 atoms in the primitive cell, and didn't keep that symmetry.", "The lowest calculated mixture of competing phases rests on the fitted energy of W, with which that metal's compounds are usually off by 0.1 eV for each of its atoms, and seldom by over 0.3. Alloys and other metal-rich compounds of W are left out in r²SCAN+U, and one of them might lower the mixture.", "The electrons with a U may settle in several states, and this is the lowest that a search found in this cell."]}, "run_times": {"this_property": ["Our DFT code, r²SCAN+U single point with density of states, 2 runs (20 atoms, 6×6×6 k-mesh, 12×12×12 k-mesh for the density of states, spin-polarised): 5.3 to 5.8 min each on 16 vCPUs (Intel Xeon).", "Of these, the runs added for the analysis of the shells (methods run: r²SCAN+U) used 92 vCPU-minutes.", "Of these, the runs added for the analysis of the band edges (methods run: r²SCAN+U) used 85 vCPU-minutes.", "A calculation may also rest on runs that weren't added for it."]}}